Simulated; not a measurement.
{"formula": "V4Mo2Al3", "space_group": "C2/m", "property": "Bader charges", "method": {"name": "r²SCAN, with Bader's analysis of the density", "program": "our DFT code", "known_error": "In our tests on over 100 crystals, our DFT code's and VASP's mean charges of an element differed by 0.01 e in the median, and by about 0.3 e at most, in perchlorates, where our DFT code's match a calculation with all the electrons."}, "notes": ["Sites are numbered by element in the order of the structure's list, and are given only where an element's atoms differ by 0.05 e or more.", "A Bader charge is not an oxidation state: in a salt it's usually smaller, and in an alloy it also counts how the atoms share the space.", "Our own script averages the atoms' charges, and gives any maximum of the density on a bond between two like atoms of a non-metal or metalloid to those atoms.", "Electrons between the atoms, as in an electride, count as an atom's unless the density has a maximum there."], "caution": "The crystal's structure or ground state is in some doubt; see the notes after the results.", "values": {"mean_charges_e": {"V": 0.25, "Mo": -1.12, "Al": 0.41}, "charges_of_unlike_sites_e": {"V1": 0.35, "V2": 0.14, "Al1": 0.38, "Al2": 0.43}, "mean_basin_volumes_Å3": {"V": 13.0, "Mo": 21.1, "Al": 12.2}}, "structure": {"cell": {"a": 12.69, "b": 3.176, "c": 6.808, "beta": 107.73}, "sites": [["V", "4i", 0.2026, 0, 0.3337], ["V", "4i", 0.3252, 0, 0.9843], ["Mo", "4i", 0.451, 0, 0.6541], ["Al", "2a", 0, 0, 0], ["Al", "4i", 0.1311, 0, 0.6847]], "relaxed_in": "r²SCAN", "starting_structure": "a calculated one from the Alexandria database"}, "ground_state": {"method": "r²SCAN", "program": "our DFT code", "energy_above_hull_meV_per_atom": 88, "magnetic_order": "antiferromagnetic"}, "notes_on_the_results": {"notes": ["The remaining notes are on the crystal's structure and ground state.", "Only some starts reach its moments, and DFT often gives such a metal moments that the real one lacks, so this one's may not be real."]}, "run_times": {"this_property": ["Our DFT code, r²SCAN single point with Bader charges (9 atoms, 768 k-points, spin-polarised): 2.4 min on 16 vCPUs (AMD EPYC)."]}}